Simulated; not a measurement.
{"formula": "CsIO3", "space_group": "R3m", "property": "the gap and the moments in a hybrid functional", "method": {"name": "a hybrid functional, starting from the crystal as relaxed in r²SCAN", "program": "dft", "settings": {"hybrid": "r2SCAN0"}, "run_in": "r²SCAN0", "as_run": ["The DFT code calculated the crystal as relaxed in r²SCAN, with no atom moved, in r²SCAN0, which has 25% exact exchange at every range, with the rest of exchange and correlation from r²SCAN."], "in_general": "Bands and any moments are made self-consistent in the hybrid from the ground state's magnetic order, with atoms held and without spin–orbit coupling. The less a crystal screens, the more exact exchange it needs. In our tests against 125 nonmagnetic solids' measured gaps, HSE06 was mostly nearer where PBE0 gave under 5 eV, which averaged 0.5 too wide. PBE0 was nearer above. Beyond 6.5 eV both fell short. The DFT code gives the levels and the moments, and our own scripts find the band edges among them."}, "notes": ["The DFT code calculated the crystal as relaxed in r²SCAN, with no atom moved, in r²SCAN0, which has 25% exact exchange at every range, with the rest of exchange and correlation from r²SCAN."], "structure": {"cell": {"a": 6.632, "c": 8.122}, "sites": [["Cs", "3a", 0, 0, 0], ["I", "3a", 0, 0, 0.4823], ["O", "9b", 0.1399, 0.8601, 0.3787]], "relaxed_in": "r²SCAN", "starting_structure": "a calculated one from the Open Quantum Materials Database"}, "values": {"band_gap_by_r²SCAN0_in_eV": 5.26}, "notes_on_the_results": {"notes": ["Band gap (r²SCAN0): 5.26 eV, direct, at the zone-boundary point k = (0, 1, 0.5). r²SCAN's own gap is 3.51 eV, and direct. Here k is in the reciprocal axes of the conventional cell."]}, "run_times": {"this_calculation": ["r²SCAN0 single point with band energies (5 atoms, 54 k-points, bands at 1 k-point): 7 s on 16 vCPUs (AMD EPYC)."]}}